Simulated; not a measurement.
{"material": "amorphous Zr₅₀La₃₈Si₁₂ oxide", "nominal_atomic_percent": {"La": 13.52, "O": 64.41, "Si": 4.27, "Zr": 17.79}, "how_its_cells_were_made": "The learned potential PET-MAD-S 1.6 cooled 6 melts of about 101 atoms (starting temperature 3900 to 4100 K) at 85 to 90 K/ps, with its pressure corrected to DFT's, to 45% of their starting temperature, and then to 300 K in a few ps. VASP, in r²SCAN+rVV10 without spin, then relaxed each glass's atoms and volume at 0 K. Springs kept the hot anions from pairing. So fast a quench leaves more disorder than a real glass has, and the composition may really crystallise or unmix.", "cell": "Number 2 of 6. One cell's values scatter about the glass's.", "atoms_in_the_cell": {"La": 14, "O": 65, "Si": 4, "Zr": 18}, "structure": {"method": "A learned potential's quench, last relaxed in r²SCAN+rVV10 by our DFT code.", "cubic_cell_side_angstrom": 11.154, "positions_angstrom": {"La": [[2.96, 4.16, 4.0], [8.76, 4.33, 1.47], [9.21, 5.06, 5.8], [5.59, 6.03, 0.02], [6.37, 3.0, 4.49], [6.03, 6.72, 7.29], [9.59, 9.23, 7.54], [3.13, 0.8, 5.2], [3.33, 8.1, 4.54], [8.81, 7.95, 1.22], [0.16, 9.98, 3.29], [1.51, 6.16, 8.23], [6.75, 9.94, 4.78], [5.54, 2.18, 0.29]], "O": [[2.14, 3.19, 8.25], [11.14, 4.63, 7.24], [10.43, 7.18, 4.78], [4.0, 1.96, 3.09], [8.02, 7.8, 3.63], [10.37, 7.09, 8.52], [1.5, 2.77, 2.18], [7.1, 4.01, 10.84], [7.12, 2.19, 2.08], [3.03, 8.69, 7.55], [7.1, 6.09, 1.74], [6.63, 10.54, 2.62], [1.73, 8.16, 9.88], [6.48, 8.55, 0.46], [0.09, 8.52, 0.58], [2.48, 10.62, 9.99], [7.98, 7.96, 8.99], [1.51, 8.01, 2.75], [7.59, 10.66, 8.15], [4.28, 4.14, 0.54], [4.4, 0.08, 0.82], [8.25, 5.49, 8.17], [1.97, 5.58, 1.95], [1.2, 2.33, 5.7], [5.6, 7.83, 5.32], [2.46, 0.21, 7.43], [4.41, 1.93, 8.84], [10.18, 0.65, 4.5], [1.7, 9.73, 5.54], [0.27, 3.81, 11.11], [8.9, 6.19, 10.68], [3.62, 8.33, 0.47], [9.7, 2.74, 5.73], [0.36, 1.34, 9.45], [8.01, 4.58, 3.72], [0.91, 0.01, 0.94], [9.36, 10.14, 2.13], [9.9, 0.63, 7.19], [7.06, 1.73, 9.43], [5.14, 10.45, 9.15], [9.79, 10.19, 9.77], [7.71, 0.94, 5.51], [8.32, 7.45, 6.23], [2.55, 2.05, 0.03], [9.29, 2.83, 8.5], [5.05, 4.83, 3.5], [6.29, 2.79, 7.21], [5.6, 4.79, 8.81], [0.62, 9.62, 8.07], [1.46, 0.68, 3.54], [5.28, 7.83, 9.37], [9.31, 1.6, 11.14], [3.58, 5.58, 7.27], [0.02, 4.36, 4.01], [2.12, 6.18, 4.74], [6.65, 5.21, 5.67], [5.06, 7.75, 2.83], [3.62, 10.22, 3.17], [2.27, 5.79, 10.48], [10.01, 2.05, 2.23], [9.29, 9.54, 5.11], [4.1, 3.01, 5.73], [10.17, 6.26, 2.05], [7.49, 10.96, 11.05], [5.21, 0.01, 6.12]], "Si": [[8.96, 6.61, 9.15], [1.92, 9.84, 7.14], [9.28, 1.14, 5.75], [9.02, 7.97, 4.87]], "Zr": [[3.63, 8.98, 9.57], [2.83, 0.85, 1.92], [6.41, 6.26, 3.72], [5.95, 0.8, 7.81], [2.24, 4.16, 0.51], [0.54, 9.9, 10.33], [2.49, 1.34, 9.24], [8.29, 0.57, 1.6], [0.13, 2.73, 7.47], [4.22, 3.74, 7.61], [0.11, 1.94, 0.5], [0.11, 2.32, 3.89], [6.78, 9.46, 9.83], [7.38, 3.69, 8.86], [5.06, 9.5, 1.77], [8.98, 0.91, 9.27], [1.83, 7.39, 0.71], [0.49, 6.23, 3.39]]}}, "density": {"method": "The volume that VASP's r²SCAN+rVV10 gave after the learned potential's quench.", "known_error": "It was 4% from the measured density (root mean square) in 45 oxide glasses and dense films.", "g_per_cm3": 5.67}, "thermal_conductivity": {"method": "Calculated by the harmonic theory of Allen and Feldman, in r²SCAN+rVV10 without spin, by our plane-wave PAW DFT code. That relaxed the cell's atoms again at its volume, to 0.003 eV/Å, and found its force constants by perturbation theory, at 500 eV and Γ. They were interpolated to 4×4×4 wavevectors, with the long-ranged forces of the Born charges. A mode's diffusivity sums its couplings to the others by the heat flux, and we gave that sum's delta function a Gaussian's standard deviation of 1 meV, which is four spacings of the lower half of the modes. The modes have Bose–Einstein statistics, and the structure is frozen at every temperature. Anharmonicity, the long free paths of sound waves, any electrons' heat and a film's interfaces are left out.", "known_error": "It usually reads low, and it failed its check on films. For about 55 bulk oxide glasses at room temperature, it gave a median 0.8 of the measured value, and 0.65 to 1.1 for eight in ten. About a quarter of those were measured as diffusivities, which we multiplied by our own heat capacities. For 19 oxide and nitride films the median was 0.8 too, but that range was 0.5 to 1.6, and it predicted the changes between one laboratory's films no better than assuming none. In–Zn and In–Ga–Zn oxides read 0.45 to 0.75, and no oxide of Hf or Zr could be checked. Other temperatures are nearly unchecked, and the cold values can be much lower still, as Si₃N₄'s was at 100 K.", "cautions": ["Some of these results are doubtful; see the notes after them."], "at_300_k_w_per_m_k": 0.823, "along_x_y_and_z_at_300_k_w_per_m_k": [0.843, 0.867, 0.759], "by_temperature_w_per_m_k": {"100 K": 0.429, "150 K": 0.587, "200 K": 0.697, "250 K": 0.772, "300 K": 0.823, "400 K": 0.885, "500 K": 0.918, "600 K": 0.938}, "notes_on_the_results": {"cautions": ["In this cell, some interpolated modes away from Γ are imaginary, and are left out."]}}, "dielectric_response": {"method": "Perturbation theory in r²SCAN+rVV10 by our DFT code, on a shifted 2×2×2 mesh, with the ions' part from the harmonic modes at Γ. One soft mode can dominate that part in a cell.", "known_error": "These weren't themselves checked against measurements. In 356 oxide cells both constants were a median 2% above those of a method in VASP, whose static constant erred by about 25% against measured oxides. That one was 1.6 to 1.8 times too high for five of nine films with much La or Zr, and only 0.4 to 0.6 of the four highest measured constants, those of Nb₂O₅, SrTa₂O₆, LaLuO₃ and a bismuth borate.", "electronic_dielectric_constant": 4.3, "static_dielectric_constant": 23.9, "mean_born_charges_e": {"La": 4.27, "O": -2.49, "Si": 3.3, "Zr": 4.95}}, "run_times": ["r²SCAN+rVV10 relaxation, perturbation theory with a field and Allen–Feldman sums in our DFT code (101 atoms): 646 s on 16 vCPUs (AMD EPYC)."]}